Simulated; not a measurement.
{"formula": "PdCu2Ga8", "space_group": "C2/m", "property": "plasma frequency and Fermi velocity", "method": {"name": "r²SCAN", "program": "The DFT code and BoltzTraP2 26.3.1", "known_error": "In our tests on 28 metals, its plasma frequencies missed the measured ones by 13% in the median and were mostly too high, most of all in the magnets Fe and FeSn, at 1.7 and 2.6 times the measured."}, "notes": ["BoltzTraP2 interpolated the bands from 7082 irreducible k-points. The sums over the Fermi surface are at 300 K, without spin–orbit coupling. The plasma frequency is Drude's, unscreened. All electrons are taken to have one mean free path λ, which isn't calculated. Correlations that make electrons heavier are left out."], "structure": {"cell": {"a": 17.792, "b": 3.873, "c": 5.337, "beta": 104.36}, "sites": [["Pd", "2a", 0, 0, 0], ["Cu", "4i", 0.323, 0, 0.3055], ["Ga", "4i", 0.1055, 0, 0.4218], ["Ga", "4i", 0.1468, 0, 0.9629], ["Ga", "4i", 0.2779, 0, 0.7196], ["Ga", "4i", 0.4648, 0, 0.262]], "relaxed_in": "r²SCAN", "starting_structure": "a calculated one from the Alexandria database"}, "values": {"plasma_frequency_eV": 6.81, "rms_fermi_velocity_1e5_m_per_s": 9.33, "resistivity_times_mean_free_path_1e-16_ohm_m2": 10.4, "lowest_plasma_frequency_eV": 5.93, "highest_plasma_frequency_eV": 7.53, "resistivity_times_mean_free_path_along_best_axis_1e-16_ohm_m2": 8.7, "resistivity_times_mean_free_path_along_worst_axis_1e-16_ohm_m2": 13.1}, "ground_state": {"method": "r²SCAN", "program": "dft", "energy_above_hull_meV_per_atom": 98, "magnetic_order": "none"}, "notes_on_the_results": {"notes": ["The plasma frequency is 7.53 eV at 29° from the normal to the ab plane, 6.86 along b and 5.93 at 14° from [10−1], with a root mean square of 6.81. On their own k-mesh, these sums have 0.33 states per eV and atom at the Fermi level.", "The resistivity times λ is 8.70 × 10⁻¹⁶ Ω m² at 31° from the normal to the ab plane, 10.4 along b and 13.1 at 16° from [10−1], with a harmonic mean of 10.4."]}, "run_times": {"this_property": ["r²SCAN single point with band energies, 14 runs (11 atoms, 280 k-points): from 23 s (bands at 320 k-points) to 1.9 min (bands at 1,417 k-points) on 16 vCPUs (Intel Xeon), summing to 11 min.", "BoltzTraP2, band interpolation and Boltzmann transport, 4 runs (11 atoms, 8 bands): from 14 s (137 irreducible k-points) to 45 s (2,482 irreducible k-points) on 4 vCPUs (AMD EPYC), summing to 96 s.", "BoltzTraP2, band interpolation and Boltzmann transport (11 atoms, 8 bands, 7,082 irreducible k-points): 2.2 min on 32 vCPUs (Intel Xeon).", "Together these used 4.3 vCPU-hours."]}}